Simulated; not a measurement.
{"formula": "Ba6RhS", "space_group": "R-3", "property": "relaxed structure and formation energy", "method": {"name": "r²SCAN", "program": "dft", "known_error": "On alloys and other crystals with few anions or none in our tests, it missed measured formation enthalpies by 0.05 eV per atom and volumes by 1.5% on average. Its competing phases and elements may have used any of our builds. Put on one zero, their energies agreed within 0.13 meV per atom in nine of ten, but about one magnetic run in fifty ended in another state."}, "notes": ["A learned potential took the relaxation's first steps, and DFT finished it. No distortion of lower symmetry was looked for, except any that an order of spins or orbitals brings, so the crystal may be unstable against one.", "The hull is built from a list of measured and predicted phases of these elements, in the same method. Most of those were relaxed by a learned potential and then loosely by DFT, which in a few left the potential's cell as it was.", "In our tests the cohesive energies of 22 transition metals missed by 0.4 eV per atom on average, and a compound carries its elements' errors in proportion.", "The states at the Fermi level are averaged over about 0.1 eV.", "The formation energy is relative to bcc Ba, fcc Rh and orthorhombic S₈.", "Our list of phases has no other structure of this formula, so none was compared.", "r²SCAN can give a metal moments that are too large, or that the real one lacks, and can choose the wrong order."], "structure": {"cell": {"a": 7.816, "c": 22.491}, "sites": [["Ba", "18f", 0.0042, 0.352, 0.7473], ["Rh", "3a", 0, 0, 0], ["S", "3b", 0, 0, 0.5]], "relaxed_in": "r²SCAN", "before_relaxation": {"source": "a calculated one from the Alexandria database", "space_group": "R-3", "cell": {"a": 7.846, "c": 22.422}, "sites": [["Ba", "18f", 0.0049, 0.3491, 0.7483], ["Rh", "3a", 0, 0, 0], ["S", "3b", 0, 0, 0.5]]}}, "values": {"formation_energy_eV_per_atom": -0.65, "energy_above_hull_meV_per_atom": 90, "cohesive_energy_eV_per_atom": 3.23, "band_gap_eV": 0.0, "states_at_fermi_level_per_eV_per_atom": 0.7, "unenhanced_sommerfeld_coefficient_mJ_per_K2_per_mol_of_atoms": 1.65, "density_g_per_cm3": 4.02, "volume_Å3_per_atom": 49.57, "magnetic_order": "ferromagnetic", "kind_of_order_is_decided_in_this_method": true, "net_moment_μB_per_formula_unit": 0.8, "dimensions_of_bonding": 3, "is_polar": false, "nearest_neighbours_Å": {"Ba–Rh": 3.1, "Ba–S": 3.21}, "neighbours": {"Ba": "1 Rh at 3.10 Å and 1 S at 3.21 Å (Rh–Ba–S 136°)", "Rh": "6 Ba at 3.10 Å [octahedron]", "S": "6 Ba at 3.21 Å [SBa₆ octahedron]"}, "lowest_mixture_of_other_formulas": [{"formula": "Ba6Rh", "space_group": "Pnma", "share_of_atoms": 0.438, "formation_energy_eV_per_atom": -0.163, "structure_is_from": "Alexandria"}, {"formula": "Ba4Rh", "space_group": "P3_121", "share_of_atoms": 0.312, "formation_energy_eV_per_atom": -0.199, "structure_is_by_analogy": true}, {"formula": "BaS", "space_group": "Fm-3m", "share_of_atoms": 0.25, "formation_energy_eV_per_atom": -2.428, "structure_is_from": "the Materials Project"}], "energy_above_that_mixture_meV_per_atom": 90}, "run_times": {"relaxation_and_ground_state": ["The learned potential PET-MAD, first guess at the structure, which DFT may not use (8 atoms): 16 s on 4 vCPUs (AMD EPYC).", "r²SCAN single point, 4 runs (8 atoms): from 27 s (25 k-points, spin-polarised) to 97 s (108 k-points, spin-polarised, light settings) on 4 vCPUs (Intel Xeon), summing to 4.1 min.", "r²SCAN single point, 6 runs (spin-polarised, light settings): from 9 s (8 atoms, 128 k-points) to 13 min (32 atoms, 64 k-points) on 16 vCPUs (Intel Xeon), summing to 18 min.", "r²SCAN relaxation, 4 runs (8 atoms): from 14 s (100 k-points, 5 steps) to 65 s (245 k-points, spin-polarised, 4 steps) on 16 vCPUs (Intel Xeon), summing to 2.4 min.", "r²SCAN single point with band energies (8 atoms, 245 k-points, bands at 112 k-points, spin-polarised): 53 s on 16 vCPUs (Intel Xeon).", "Together these used 6.1 vCPU-hours."]}}